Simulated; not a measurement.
{"formula": "NiS", "space_group": "P6_3/mmc", "property": "the elastic constants, and the bulk, shear and Young's moduli", "method": {"name": "small strains, starting from the crystal as relaxed in rev-vdW-DF2", "program": "VASP 6.6.1", "run_in": "rev-vdW-DF2", "as_run": ["VASP strained the relaxed crystal, in rev-vdW-DF2."], "in_general": "The cell is strained slightly along each independent direction, its atoms are relaxed, and the elastic constants are read from the stresses, in the ground state's own method and magnetic order. The moduli are Hill's means for a dense polycrystal at 0 K. They say how a perfect crystal gives at first, and nothing of when it yields or breaks. Our DFT code, VASP or ABINIT gives the forces and stresses, and our own scripts fit the constants to them. Outside our DFT code they also relax the atoms, and they correct VASP's stress for its cutoff."}, "notes": ["VASP strained the relaxed crystal, in rev-vdW-DF2."], "caution": "Some of these results are doubtful; see the notes after them.", "values": {"bulk_modulus_in_GPa": 143, "shear_modulus_in_GPa": 19, "Young's_modulus_in_GPa": 54}, "structure": {"cell": {"a": 3.437, "c": 5.168}, "sites": [["Ni", "2a", 0, 0, 0], ["S", "2c", "1/3", "2/3", 0.25]], "relaxed_in": "rev-vdW-DF2", "starting_structure": "a measured one from the Crystallography Open Database"}, "notes_on_the_results": {"notes": ["Elastic constants in GPa (atoms relaxed under strains of about 2%, x along a and y in the plane of a and b): C₁₁ = 182, C₁₂ = 144, C₁₃ = 104, C₃₃ = 217, C₄₄ = 9.1.", "A polycrystal, by Hill's mean: bulk modulus 143 GPa, shear modulus 18.8 GPa, Young's modulus 53.9 GPa, Poisson's ratio 0.44. The crystal is so anisotropic that the mean is only a rough guide, since Reuss's and Voigt's bounds put the shear modulus between 14.7 and 22.9 GPa."]}, "run_times": {"this_calculation": ["The learned potential PET-OMat, finite-difference Hessian to precondition DFT's relaxation, 4 runs (4 atoms): 1 to 11 s each on 4 vCPUs (AMD EPYC), summing to 23 s.", "VASP, rev-vdW-DF2 relaxation in a fixed cell for the elastic constants, 4 runs (4 atoms, 6,174 k-points): from 87 s (1 step) to 9.9 min (2 steps) on 16 vCPUs, summing to 22 min.", "Together these used 5.9 vCPU-hours."]}}